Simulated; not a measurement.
{"formula": "BaMnSnF6", "space_group": "P3", "property": "dielectric response", "method": {"name": "r²SCAN+U (U = 1.7 eV on Mn) finite displacements for the vibrations and the Born charges, by forces and Berry phases, and HSE06 perturbation theory for the electronic permittivity, at 0 K, in its magnetic order and averaged over that order's domains", "program": "dft", "known_error": "In our tests of this method on magnetic insulators in which HSE06 gave a value, most of them with a U, the electronic permittivity was typically 5% from the measured one (12 crystals, whose mean errors reached 10%), and the static one typically 7% (15, many measured at room temperature, whose mean errors reached 21%)."}, "notes": ["Perturbation theory here doesn't take r²SCAN with spin, so the electronic permittivity is HSE06's, on the same structure.", "The indices and the reflectance, at normal incidence, hold well below the gap and above the vibrations, and the polarisability is by Clausius and Mossotti's relation. A single permittivity is a mean over directions, and the single index and the reflectance follow from the mean electronic permittivity. The principal indices are listed lowest first, and the birefringence is their spread.", "Tensors have x along a and y in the plane of a and b, and a Born tensor is that of the atom at its site's listed position, with a row for each direction of the field. An element's sites are numbered in the structure's order.", "The listed frequencies are harmonic, at Γ and transverse, with each degenerate set given once. Stability away from Γ wasn't calculated.", "The static permittivity is for a cell that keeps its shape, so it leaves out any part from a piezoelectric strain.", "The values leave out spin–orbit coupling.", "The remaining notes are on the crystal's structure and ground state.", "In our tests on five chlorides and bromides, the gap in r²SCAN with a U was up to 1.5 eV too narrow. We have tested no fluoride, whose gap may be several eV too narrow.", "r²SCAN+U can choose the wrong magnetic order, or give one to a crystal that really has none."], "caution": "The crystal's structure or ground state is in some doubt; see the notes after the results.", "values": {"static_permittivity": 22.1, "electronic_permittivity": 2.68, "ionic_permittivity": 19.4, "refractive_index": 1.64, "principal_refractive_indices": [1.595, 1.656, 1.656], "birefringence": 0.061, "reflectance_below_the_gap": 0.058, "electronic_polarisability_Å3_per_formula_unit": 12.0, "static_permittivity_tensor": [[28.9, 0, 0], [0, 28.9, 0], [0, 0, 8.51]], "electronic_permittivity_tensor": [[2.74, 0, 0], [0, 2.74, 0], [0, 0, 2.55]], "born_charges_e": [{"site": "Ba", "mean": 2.74, "tensor": [[2.63, -0.02, 0], [0.02, 2.63, 0], [0, 0, 2.94]]}, {"site": "Mn", "mean": 2.38, "tensor": [[2.77, -0.04, 0], [0.04, 2.77, 0], [0, 0, 1.62]]}, {"site": "Sn", "mean": 2.96, "tensor": [[3.09, 0.03, 0], [-0.03, 3.09, 0], [0, 0, 2.71]]}, {"site": "F1", "mean": -1.36, "tensor": [[-1.39, -0.14, 0.19], [-0.21, -1.56, -0.15], [0.14, -0.19, -1.13]]}, {"site": "F2", "mean": -1.34, "tensor": [[-1.06, -0.16, -0.24], [-0.11, -1.65, -0.35], [-0.21, -0.28, -1.3]]}], "infrared_active_frequencies_cm-1": [81, 84, 109, 121, 134, 138, 184, 187, 212, 225, 247, 284, 294, 337, 364, 419], "permittivity_that_each_adds": [13.5, 0.07, 0.31, 2.26, 0.44, 0.5, 0.24, 0.77, 0.02, 0.05, 0.16, 0.47, 0.28, 0.07, 0.25, 0.03], "other_optical_frequencies_cm-1": [], "highest_polar_longitudinal_frequency_cm-1": 443}, "structure": {"cell": {"a": 6.056, "c": 4.402}, "sites": [["Ba", "1a", 0, 0, 0], ["Mn", "1b", "1/3", "2/3", 0.3502], ["Sn", "1c", "2/3", "1/3", 0.4294], ["F", "3d", 0.0827, 0.7726, 0.5275], ["F", "3d", 0.4547, 0.0252, 0.0979]], "relaxed_in": "r²SCAN+U (U = 1.7 eV on Mn)", "starting_structure": "a calculated one from the Alexandria database"}, "ground_state": {"method": "r²SCAN+U", "program": "dft", "energy_above_hull_meV_per_atom": 53, "magnetic_order": "antiferromagnetic", "kind_of_order_is_decided_in_this_method": false}, "notes_on_the_results": {"notes": ["Of the 19.4 that the ions add to the mean permittivity, 13.5 comes from the vibration at 81 cm⁻¹ (kinetic energy 61% F and 38% Sn) and 2.26 from that at 121 cm⁻¹ (61% Ba, 23% F and 15% Sn). The polar vibrations' mean frequency, weighted by what each adds and taken over inverse squares, is 91 cm⁻¹.", "The lowest optical vibration's kinetic energy is 61% F and 38% Sn, and the highest one's 99% F.", "For comparison, the crystal was relaxed again and calculated wholly in PBEsol, with a U of 3.9 eV on Mn. Its volume there is 1.5% smaller. Its gap on the k-mesh is then 4.09 eV. That gives a mean electronic permittivity of 2.98 and a static one of 20.0, with the lowest vibration at 82 cm⁻¹. That relaxation, and any run in PBEsol with phonons or Berry phases, count in this record's times, but not in its values.", "The remaining notes are on the crystal's structure and ground state.", "The magnetic order is undecided, since the lowest states are too close to rank with confidence.", "The gap depends on the order: in r²SCAN+U and on the same k-points, another state, with a net moment of 5.0 μB per formula unit, has a gap that is 0.05 eV narrower."]}, "run_times": {"this_property": ["r²SCAN+U finite-difference Γ-point phonons with their ground state (18 atoms, 36 k-points, spin-polarised): 10 min on 16 vCPUs (Intel Xeon).", "r²SCAN+U single point with Berry-phase polarisation, 55 runs (18 atoms, 36 k-points, spin-polarised): 9 to 37 s each on 16 vCPUs, summing to 16 min.", "HSE06 single point (18 atoms, 12 k-points, spin-polarised): 22 s on 16 vCPUs (AMD EPYC).", "HSE06 DFPT permittivity and Born charges with their ground state (18 atoms, 12 k-points, further k-points of its own for the field's response, spin-polarised): 4.5 min on 16 vCPUs (AMD EPYC).", "PBEsol+U single point (18 atoms, 36 k-points, spin-polarised): 23 s on 4 vCPUs (AMD EPYC).", "PBEsol+U single point (18 atoms, 150 k-points, spin-polarised): 23 s on 16 vCPUs (AMD EPYC).", "PBEsol+U relaxation (18 atoms, 36 k-points, spin-polarised, 6 steps): 17 s on 16 vCPUs (AMD EPYC).", "PBEsol+U single point with band energies, 2 runs (18 atoms, 150 k-points, spin-polarised): 43 s (bands at 77 k-points) and 83 s (bands at 155 k-points) on 16 vCPUs.", "PBEsol+U DFPT Γ-point phonons, permittivity and Born charges with their ground state (18 atoms, 36 k-points, further k-points of its own for the field's response, spin-polarised): 94 s on 16 vCPUs (Intel Xeon).", "Together these used 9.4 vCPU-hours."]}}